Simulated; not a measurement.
{"formula": "CsCoF6", "space_group": "C2/m", "property": "relaxed structure and formation energy", "method": {"name": "r²SCAN+U (U = 2.3 eV on Co)", "program": "dft", "known_error": "On oxides and halides with a U in our tests, it missed measured formation enthalpies by 0.03 eV per atom and volumes by 1% on average. Its competing phases and elements may have used any of our builds. Put on one zero, their energies agreed within 0.13 meV per atom in nine of ten, but about one magnetic run in fifty ended in another state."}, "notes": ["A learned potential took the relaxation's first steps, and DFT finished it. No distortion of lower symmetry was looked for, except any that an order of spins or orbitals brings, so the crystal may be unstable against one.", "The hull is built from a list of measured and predicted phases of these elements, in the same method. Most of those were relaxed by a learned potential and then loosely by DFT, which in a few left the potential's cell as it was.", "The energies of the metals with a U, and of O₂, F₂ and Cl₂, each have a shift that is fitted to measured formation enthalpies.", "In our tests on fluorides of Cr and Co, the method favoured the metal's higher valence by about 0.2 eV per metal atom, which bears on the energy above the hull.", "A label such as F1 counts that element's sites, in the structure's order.", "The formation energy is relative to bcc Cs, Co's fitted energy and F₂'s fitted energy.", "Its gap is called direct or indirect in the zone of the magnetic cell, which is twice as large as the crystal's primitive cell and folds its bands.", "In our tests on five chlorides and bromides, the gap in r²SCAN with a U was up to 1.5 eV too narrow. We have tested no fluoride, whose gap may be several eV too narrow.", "r²SCAN+U can choose the wrong magnetic order, or give one to a crystal that really has none.", "With a U, an order of the d orbitals can distort a crystal far more than it really does."], "caution": "Some of these results are doubtful; see the notes after them.", "structure": {"cell": {"a": 9.983, "b": 5.535, "c": 6.098, "beta": 125.09}, "sites": [["Cs", "2a", 0, 0, 0], ["Co", "2d", 0, 0.5, 0.5], ["F", "4i", 0.4154, 0, 0.6864], ["F", "8j", 0.1398, 0.2778, 0.7102]], "relaxed_in": "r²SCAN+U (U = 2.3 eV on Co)", "before_relaxation": {"source": "a calculated one, made by putting other elements into a structure from the Materials Project or the Crystallography Open Database and relaxing it with the learned potential PET-OMat", "space_group": "R-3m", "cell": {"a": 5.773, "c": 15.746}, "sites": [["Cs", "3a", 0, 0, 0], ["Co", "3b", 0, 0, 0.5], ["F", "18h", 0.1443, 0.8557, 0.4353]]}}, "values": {"formation_energy_eV_per_atom": -1.975, "energy_above_hull_meV_per_atom": 0, "band_gap_eV": 1.44, "gap_is_direct": true, "least_direct_gap_eV": 1.44, "density_g_per_cm3": 3.68, "volume_Å3_per_atom": 17.23, "magnetic_order": "antiferromagnetic", "kind_of_order_is_decided_in_this_method": true, "net_moment_μB_per_formula_unit": 0.0, "dimensions_of_bonding": 3, "is_polar": false, "nearest_neighbours_Å": {"Co–F": 1.75, "Cs–F": 3.19}, "neighbours": {"Cs": "14 F (4 at 3.19, 8 at 3.20 and 2 at 3.84 Å) [4 more F at 4.01 Å]", "Co": "6 F (4 at 1.75 and 2 at 1.76 Å) [CoF₆ octahedron]", "F1": "1 Co at 1.76 Å and 3 Cs (2 at 3.19 and 1 at 3.84 Å)", "F2": "1 Co at 1.75 Å and 2 Cs at 3.20 Å"}, "lowest_mixture_of_other_formulas": [{"formula": "CsCoF5", "space_group": "Pmc2_1", "share_of_atoms": 0.875, "formation_energy_eV_per_atom": -2.232, "structure_is_by_analogy": true}, {"formula": "F2", "share_of_atoms": 0.125}], "energy_above_that_mixture_meV_per_atom": -22}, "notes_on_the_results": {"notes": ["The lowest orders that were compared lie within 1 meV per magnetic atom of each other, so in this method the crystal would order only below about 10 K, if at all, unless other pairs of spins couple more strongly.", "The crystal's relaxation began in space group R-3m with 8 atoms in the primitive cell, and didn't keep that symmetry.", "Another structure of this formula, one from OQMD in space group R-3m, lies 4 meV per atom above the crystal, which counts as a tie, and has nearly the same volume.", "Occupations of the d shells' natural orbitals, out of 1 for each spin, with U = 2.3 eV on Co: Co, majority 1.00, 0.99 × 2, 0.59 × 2 and minority 1.00, 0.49, 0.46, 0.31, 0.29.", "The electrons with a U may settle in several states, and this is the lowest that a search found in this cell. The orbitals with a U have less symmetry than the starting structure, and the atoms were free to follow."]}, "run_times": {"relaxation_and_ground_state": ["r²SCAN+U single point (8 atoms, 4×4×4 k-mesh, spin-polarised): 15 s on 4 vCPUs (Intel Xeon).", "r²SCAN+U search for the lowest filling of the orbitals, 4 runs (spin-polarised, light settings): from 16 s (16 atoms, 12 k-points) to 1.8 min (8 atoms, 16 k-points) on 4 vCPUs (Intel Xeon), summing to 5.5 min.", "r²SCAN+U single point, 25 runs: from 12 s (8 atoms, 4×4×4 k-mesh, spin-polarised) to 55 s (8 atoms, 128 k-points, spin-polarised, light settings) on 4 vCPUs (Intel Xeon), summing to 8.5 min.", "r²SCAN+U single point, 5 runs (spin-polarised): from 13 s (16 atoms, 64 k-points, light settings) to 31 s (16 atoms, 144 k-points) on 16 vCPUs (Intel Xeon), summing to 1.7 min.", "r²SCAN+U relaxation (8 atoms, 4×4×4 k-mesh, spin-polarised, 9 steps): 38 s on 4 vCPUs (Intel Xeon).", "r²SCAN+U relaxation, 6 runs (8 atoms, spin-polarised): from 7 s (4×4×4 k-mesh, 3 steps) to 55 s (280 k-points, 11 steps) on 16 vCPUs, summing to 1.8 min.", "r²SCAN+U single point with band energies, 2 runs (16 atoms, 144 k-points, spin-polarised): 34 s (bands at 31 k-points) and 44 s (bands at 145 k-points) on 16 vCPUs (Intel Xeon).", "Together these used 2.3 vCPU-hours."]}}